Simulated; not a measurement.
{"formula": "K2SiO3", "space_group": "P2_1/c", "property": "relaxed structure and ground state", "method": {"name": "rev-vdW-DF2", "program": "VASP 6.6.1", "in_general": "The crystal is relaxed with density functional theory in VASP, a plane-wave PAW code, using rev-vdW-DF2, a nonlocal van der Waals functional, with spin. DFT starts from a learned potential's guess (PET-MAD or PET-OMat) where that lies near the starting structure, and from the starting structure too where the guess goes far. A few collinear magnetic orders are tried wherever a moment survives, and the relaxation keeps the starting symmetry unless such an order lowers it. All this is at 0 K, for perfectly ordered crystals, without zero-point energy, spin–orbit coupling or a Hubbard U. VASP gives the energies, forces and stresses, and our own optimiser moves the atoms and the cell, with the stress corrected for the finite cutoff."}, "values": {"volume_Å3_per_atom": 16.72, "density_g_per_cm3": 2.55, "formation_energy_eV_per_atom": -2.452, "band_gap_eV": 3.81, "least_direct_gap_eV": 3.82, "magnetic_order": "none"}, "structure": {"cell": {"a": 6.271, "b": 12.773, "c": 15.749, "beta": 107.39}, "sites": [["K", "4e", 0.024, 0.1154, 0.419], ["K", "4e", 0.1118, 0.1163, 0.8597], ["K", "4e", 0.1122, 0.6975, 0.3002], ["K", "4e", 0.2714, 0.5849, 0.5283], ["K", "4e", 0.3441, 0.5034, 0.7797], ["K", "4e", 0.4202, 0.6426, 0.9969], ["Si", "4e", 0.1734, 0.117, 0.6362], ["Si", "4e", 0.2733, 0.1517, 0.1017], ["Si", "4e", 0.4721, 0.2466, 0.2872], ["O", "4e", 0.0624, 0.5828, 0.8507], ["O", "4e", 0.1007, 0.0625, 0.114], ["O", "4e", 0.1293, 0.2343, 0.5836], ["O", "4e", 0.2719, 0.7311, 0.6557], ["O", "4e", 0.2865, 0.0384, 0.5816], ["O", "4e", 0.3071, 0.1959, 0.3378], ["O", "4e", 0.3541, 0.141, 0.7381], ["O", "4e", 0.3936, 0.1311, 0.0264], ["O", "4e", 0.4738, 0.1702, 0.1998]], "relaxed_in": "rev-vdW-DF2", "starting_structure": "a measured one from the Crystallography Open Database", "before_relaxation": {"space_group": "P2_1/c", "cell": {"a": 6.27, "b": 12.808, "c": 15.788, "beta": 107.47}, "sites": [["K", "4e", 0.0203, 0.1136, 0.4194], ["K", "4e", 0.1092, 0.1185, 0.8619], ["K", "4e", 0.1189, 0.6938, 0.3005], ["K", "4e", 0.2738, 0.5856, 0.5283], ["K", "4e", 0.3442, 0.5062, 0.7802], ["K", "4e", 0.4253, 0.645, 0.9961], ["Si", "4e", 0.1718, 0.1206, 0.6372], ["Si", "4e", 0.2729, 0.1506, 0.1034], ["Si", "4e", 0.467, 0.245, 0.2875], ["O", "4e", 0.0604, 0.5869, 0.8501], ["O", "4e", 0.1018, 0.0627, 0.1131], ["O", "4e", 0.1327, 0.2363, 0.5846], ["O", "4e", 0.28, 0.7324, 0.655], ["O", "4e", 0.2825, 0.0426, 0.5838], ["O", "4e", 0.3049, 0.1966, 0.3375], ["O", "4e", 0.3492, 0.1441, 0.7373], ["O", "4e", 0.3991, 0.1306, 0.0325], ["O", "4e", 0.4681, 0.1689, 0.2026]]}}, "measured": ["Measured at an unlisted temperature: a = 6.270 Å, b = 12.808 Å, c = 15.788 Å and β = 107.47° (Revue de Chimie Minerale 18, 593, 1981; COD 1530995). The relaxed volume is 0.5% smaller. In the measured cell, the relaxed fractional coordinates put every atom within 0.10 Å of its measured place."], "notes_on_the_results": {"notes": ["Relaxed K₂SiO₃: space group P2_1/c, 72 atoms in the primitive cell, 16.72 Å³ per atom, 2.55 g/cm³", "Neighbours: K1 has 6 O at 2.68 to 2.91 Å. K2 has 6 O (5 at 2.70 to 2.80 and 1 at 3.19 Å). K3 has 6 O at 2.62 to 2.96 Å [2 more O at 3.48 to 3.57 Å]. K4 has 5 O at 2.57 to 2.87 Å [1 more O at 3.48 Å]. K5 has 6 O at 2.56 to 2.79 Å [1 more O at 3.46 Å]. K6 has 7 O at 2.74 to 3.50 Å and 2 K at 3.36 and 3.44 Å [1 more O at 3.62 Å]. Si1, Si2 and Si3 have 4 O at 1.61 to 1.69 Å [SiO₄ tetrahedron, angles 103 to 118°]. O1, O5 and O6 have 1 Si at 1.61 to 1.62 Å and 5 K at 2.56 to 3.19 Å. O2 has 1 Si at 1.62 Å and 5 K at 2.72 to 2.77 Å. O3 has 2 Si at 1.69 Å (133° apart) and 4 K (2 at 2.84 to 2.91 and 2 at 3.48 to 3.50 Å). O4 has 1 Si at 1.61 Å and 5 K (4 at 2.71 to 2.89 and 1 at 3.33 Å). O7 and O9 have 2 Si at 1.69 Å (130 to 132° apart) and 2 K at 2.62 to 2.80 Å. O8 has 1 Si at 1.61 Å and 4 K at 2.57 to 3.18 Å. The shortest Si–Si distance is 3.06 Å and K–Si 3.23 Å.", "Formation energy: −2.452 eV per atom, from bcc K (space group Im-3m), Si (space group Fd-3m) and O₂ molecules.", "Magnetism: no moments survive from a start with parallel spins.", "Band gap (rev-vdW-DF2): 3.81 eV, indirect, from the zone-boundary point k = (0, 0.5, 0.5) to Γ. The least direct gap is 3.82 eV, at Γ. Here k is in the reciprocal axes of the conventional cell."]}, "run_times": {"this_calculation": ["The learned potential PET-MAD, first guess at the structure, which DFT may not use (72 atoms): 20 s on 4 vCPUs (AMD EPYC).", "VASP, rev-vdW-DF2 single point, 2 runs (72 atoms): 7.2 min (4 k-points, spin-polarised, light settings) and 17 min (20 k-points) on 32 vCPUs (Intel Xeon).", "The learned potential PET-OMat, finite-difference Hessian to precondition DFT's relaxation (72 atoms): 24 s on 4 vCPUs (Intel Xeon).", "VASP, rev-vdW-DF2 relaxation (72 atoms, 4 k-points, 5 steps): 25 min on 32 vCPUs (Intel Xeon).", "VASP, rev-vdW-DF2 single point with band energies (72 atoms, 8 k-points, bands at 62 k-points): 55 min on 32 vCPUs (Intel Xeon).", "Together these used 56 vCPU-hours."]}}